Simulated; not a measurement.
{"formula": "Ce2MnO4", "space_group": "Fd-3m", "property": "magnetic ordering temperature, exchange couplings and magnons", "method": {"name": "r²SCAN+U (U = 1 eV on Ce and 1.7 eV on Mn) fit to collinear orders' energies, with a classical Monte Carlo", "program": "The DFT code and UppASD 6.0.2", "known_error": "On oxides and fluorides with a U it was mostly too low, and came within a quarter of the measured ordering temperature for 7 of 9 in our first test but only 1 of 11 in a second, where it gave 0.1 to 2 times the measured one, and it was far too high for a ferromagnetic iodide."}, "notes": ["These values belong to the calculated collinear order, which may well not be the real one, and another order would have others.", "The couplings are from the energies of collinear orders, with the relaxed crystal held. 17 runs were made, in cells of up to 28 atoms. The k-meshes have 36 to 125 points.", "The Curie–Weiss temperature is much rougher than an ordering temperature, and can have the wrong sign where couplings compete.", "With a U the couplings and magnons may still be too strong. Classical spins order too low, which can hide that in the temperature.", "The remaining notes are on the crystal's structure and ground state.", "In our tests on oxides, the gap in r²SCAN with a U missed measured ones by 0.5 eV on average, and was about as often too wide as too narrow.", "r²SCAN+U can choose the wrong magnetic order, or give one to a crystal that really has none."], "caution": "Some of these results are doubtful; see the notes after them.", "values": {"neel_temperature_K": null}, "structure": {"origin_choice": 2, "cell": {"a": 9.771}, "sites": [["Ce", "16c", 0, 0, 0], ["Mn", "8b", 0.375, 0.375, 0.375], ["O", "32e", 0.2459, 0.2459, 0.2459]], "relaxed_in": "r²SCAN+U (U = 1 eV on Ce and 1.7 eV on Mn)", "starting_structure": "a calculated one from the Open Quantum Materials Database"}, "ground_state": {"method": "r²SCAN+U", "program": "dft", "energy_above_hull_meV_per_atom": 224, "magnetic_order": "antiferromagnetic", "kind_of_order_is_decided_in_this_method": false}, "notes_on_the_results": {"notes": ["Because of the f moments of Ce, none of the figures below is given as a value.", "They are fitted to E = −Σ J e·e over pairs of unit vectors, so a positive J favours parallel spins. There are 9 couplings, out to 6.9 Å, which take in those of longer bonds. Of the couplings, 3 are too small to tell from none, and taken as none. The fit misses the energies by 0.03 meV per spin, where those energies span 2.8 meV per spin. With only 7 of the couplings it misses by 0.05, so the others may be standing in for something else, and the results are rough. The spins are Ce 1.0 and Mn 5.0 μB, by the orders' net moments. Spin–orbit coupling is left out, and the functional describes the f moments of Ce badly, so what follows may be far from the truth.", "The chief couplings in meV, each with the first atom's number of such neighbours and how their spins lie: Ce–Ce −0.64 (6 at 3.45 Å, 67% opposed), −0.04 (6 at 6.91 Å, parallel); Ce–Mn +0.13 (6 at 4.05 Å, half opposed), −0.24 (2 at 6.35 Å, half opposed); Mn–Mn −0.62 (4 at 4.23 Å, opposed), −0.03 (12 at 6.91 Å, parallel).", "All of one atom's couplings add up to: Ce +1.06, Mn +2.09 meV. In such a sum each counts as positive where it favours this order. In the model, parallel spins lie 2.3 meV per spin above this order, with the structure held.", "Cooled in UppASD, the model ends in a spiral or canted state, 0.21 meV per spin below this order. That gain is 23.3% of the cooled state's energy. In that state the Ce–Ce pairs at 3.45 Å that are opposed in this order have a mean cosine of −0.34, and the Ce–Ce pairs at 3.45 Å that are parallel in this order have a mean cosine of −0.32.", "In a classical Monte Carlo (UppASD) the cooled state orders at 2.1 K, against 8.1 K in mean field. That state isn't the collinear order that was calculated. The Curie–Weiss temperature is −11 K for these classical spins.", "With the same couplings, quantum spins that all had one S would have mean-field and Curie–Weiss temperatures (S + 1)/S times as large as these classical ones. But the model's moments differ in size, and if the real spins do too, no such factor holds.", "The remaining notes are on the crystal's structure and ground state.", "One compound that might be among its lowest competing phases, Ce₁₆O₂₇ (from the Materials Project, space group P1, with 86 atoms in its primitive cell), went uncalculated, so the energy above the hull may be too low.", "The lowest calculated mixture of competing phases rests on the fitted energy of Mn, with which that metal's compounds are usually off by 0.1 eV for each of its atoms, and seldom by over 0.3. Alloys and other metal-rich compounds of Mn are left out in r²SCAN+U, and one of them might lower the mixture.", "The magnetic order is undecided, since the lowest states are too close to rank with confidence.", "The gap depends on the order: in r²SCAN+U and on the same k-points, another state, with a net moment of 1.0 μB per formula unit, has a gap that is 0.08 eV narrower."]}, "run_times": {"this_property": ["r²SCAN+U single point, 7 runs (spin-polarised): from 60 s (14 atoms, 5×5×5 k-mesh) to 7.1 min (28 atoms, 36 k-points) on 4 vCPUs (Intel Xeon), summing to 22 min.", "r²SCAN+U single point, 10 runs (28 atoms, spin-polarised): from 51 s (49 k-points) to 3.9 min (36 k-points) on 16 vCPUs (Intel Xeon), summing to 19 min.", "UppASD, classical Heisenberg Monte Carlo temperature scan with the model's ground state (6 spins and 72 couplings per cell, supercells of some thousands of spins): 43 s on 16 vCPUs (AMD EPYC).", "Together these used 6.6 vCPU-hours."]}}